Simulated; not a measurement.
{"formula": "LiSrPuBr6", "space_group": "P-31c", "property": "magnetic ground state among collinear orders", "method": {"name": "r²SCAN+U (U = 1 eV on Pu)", "program": "dft", "known_error": "Our tests don't give its error for the magnetic order of a compound of Np or Pu, and it can choose the wrong order, or give one to a crystal that really has none."}, "notes": ["The moments are spins alone, and a site's is that within a sphere whose radius is about 0.4 of its atom's shortest bond.", "The values with spin–orbit coupling rest on a further run, with no atom moved and the spins started along c. All the others leave it out. A small change in an actinide's spin doesn't show that the coupling matters little.", "The moments on plutonium are the spins alone, without the orbital moment, which opposes the spin and is usually as large or larger. The real moments on plutonium, and their order, may be quite different, or they may vanish. With five 5f electrons plutonium's real moment is about 1 μB at most, and with six it is zero, so a larger spin here doesn't mean a larger real moment.", "This is the lowest state found from nine collinear starts.", "With spin–orbit coupling a gap in r²SCAN+U is usually too narrow, so it needn't be nearer the real one than the gap without."], "caution": "Some of these results are doubtful; see the notes after them.", "values": {"magnetic_order": "ferromagnetic", "kind_of_order_is_decided_in_this_method": false, "net_moment_μB_per_formula_unit": 5.0, "magnetisation_T": 0.19, "site_moments_μB": {"Pu": 4.81}, "with_spin_orbit": {"sizes_of_spin_moments_μB": {"Pu": 4.65}, "net_spin_moment_μB_per_formula_unit": 4.86}, "without_it_on_the_same_k_points": {"sizes_of_spin_moments_μB": {"Pu": 4.81}, "net_spin_moment_μB_per_formula_unit": 5.0}}, "structure": {"cell": {"a": 7.191, "c": 13.352}, "sites": [["Li", "2c", "1/3", "2/3", 0.25], ["Sr", "2b", 0, 0, 0], ["Pu", "2d", "2/3", "1/3", 0.25], ["Br", "12i", 0.0126, 0.3577, 0.1304]], "relaxed_in": "r²SCAN+U (U = 1 eV on Pu)", "starting_structure": "a calculated one from the Alexandria database"}, "ground_state": {"method": "r²SCAN+U", "program": "dft", "energy_above_hull_meV_per_atom": 19}, "notes_on_the_results": {"notes": ["The magnetic order is undecided, since the lowest states are too close to rank with confidence. One of them has opposed spins and no net moment, and the values are for another. The spins lie 7.2 Å or more apart and hardly couple, so they would be paramagnetic at all but the lowest temperatures.", "An order of the f orbitals strains the crystal by up to 0.4%, which is averaged out in the structure that is given.", "The electrons with a U may settle in several states, and this is the lowest that a search found in this cell. The orbitals with a U have less symmetry than the starting structure, and the atoms were free to follow. A run that starts from free atoms' orbitals, with high parallel spins, ends instead in a metal. That lies 56 meV per atom above the lowest state that a search of the orbitals finds, with both on a starting guess that a learned potential had relaxed and DFT hadn't."]}}